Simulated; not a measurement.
{"material": "amorphous SiO₂/largely crystalline HfO₂ with an oxide layer of 75% Ga and 25% Nd", "family": "dipole layers between amorphous silica and largely crystalline hafnia", "design": {"dopant": "Ga", "codopant": "Nd", "share": 25}, "added_cations_1e14_per_cm2": {"Ga": 5.44, "Nd": 1.81}, "method": "Learned potentials made this structure. NEP89 quenched the two films, and PET-MAD relaxed them, and then, with every mass set to 25 u, melted the middle of the stack at 5000 K, held it at 3200 K for 4.5 ps, cooled it to 1400 K in 9 ps and then to 100 K, and relaxed it. r²SCAN in our DFT code at 500 eV (PAW, Γ point, dipole correction) then relaxed it for up to 12 steps, towards 0.12 eV/Å. Atoms tagged 0 stayed where the potentials put them, and those tagged 2 moved as one body. The undoped stacks' and crystalline oxides' values were calculated beforehand in our DFT code, with the same PAW files. A threshold shift is the vacuum step of a blank, which is the same stack with a layer of HfO₂, less this stack's. The learned potential is poor for open 4f shells, so it melted La in place of Nd, and only the DFT relaxation tells the two apart. There Nd is trivalent, with its 4f electrons held in the core, so their levels are left out of the gap.", "check_against_measurements": "This method missed its check: for six elements, differences between mean shifts were 0.32 V off, where 0.25 was allowed and predicting no change gives 0.44. That supports a large change's direction, and not its size. The other quantities are unchecked. No measured shift was compared for Ga. No measured shift was compared for Nd.", "limits": "There is no silicon channel, gate metal or fixed charge, and the layer was put at the interface by hand. The potentials have no explicit long-range electrostatics. PET-MAD's energies favour large dipoles more than r²SCAN's do, so it probably exaggerates differences between layers. The slab's free faces can set its gap. The melt's height is fixed by an assumed volume for each oxide, which the added thickness mostly repeats.", "note": "This is one small glass. Its step scatters from glass to glass by 0.6 to 1.2 V, depending on the layer, so only the mean of many is a prediction. A state's shares are as our DFT code divides it among the atoms, and another division would give other shares.", "caution": "Some of these results are doubtful; see the notes after them.", "zero_of_the_shifts": "The blank only adds HfO₂ to HfO₂, which should shift nothing, yet its vacuum step lies 0.26 ± 0.05 V from that of the stack with no layer, for an unknown cause. So the zero of these shifts is unsure by about that much, and those from the blank were mostly more negative than the measured ones. This layer's mean shift is negative from the blank and positive from the stack with no layer, so the calculation doesn't show which way it moves a threshold.", "threshold_shift_of_all_cells_V": {"mean": -0.177, "standard_error": 0.075, "cells": 128, "mean_from_the_stack_with_no_layer": 0.088}, "r2SCAN": {"vacuum_step_hafnia_less_silica_eV": -1.025, "slab_gap_eV": 3.986, "highest_filled_state_shares": {"Si": 0.0, "O": 0.96, "Hf": 0.04, "Ga": 0.0, "Nd": 0.0}, "lowest_empty_state_shares": {"Si": 0.04, "O": 0.57, "Hf": 0.17, "Ga": 0.18, "Nd": 0.03}, "threshold_shift_V": -0.503, "largest_force_left_eV_per_angstrom": 0.072, "dopants": {"Ga": {"effective_coordination_number": 3.88, "oxygen_bond_angstrom": 1.853, "share_of_its_oxygens_on_Si": 0.37, "share_of_its_oxygens_on_Hf": 0.53}, "Nd": {"effective_coordination_number": 4.9, "oxygen_bond_angstrom": 2.442, "share_of_its_oxygens_on_Si": 0.11, "share_of_its_oxygens_on_Hf": 1.0}}, "Si_O_Si_bridges": 43, "oxygens_on_one_Si": 10, "O_O_bonds": 0}, "structure_from_the_learned_potentials": {"cell_angstrom": [10.5, 10.5, 29.0], "elements": "Si O O O O O O O O O Si O Si O O Si Si Si O O O O Si O O O O O Si O O Si O O O Si Si O O O O O O O O Si O Si O O Si Si Si O Si Si Si Si O O Si O O Si O O O Si O O Si O O O Hf Hf Hf O O Hf Hf O O O O Hf O O O Hf O O Hf O O O Hf O O Hf Hf Hf O Hf O O O O Hf O Hf O O O Hf Hf O O O O Hf O Hf O Hf O O O O Hf O O O O O O O Hf O O O O Hf Hf O O Ga O Nd O O O O Nd Ga Ga Ga O O O Ga O Ga O", "tags": "10111111100010110000100100100100111111000100100010111111100011001100011121121111111122221112121212122121122122222111212221212212122211211121122211111111111111111111", "positions_angstrom": [[7.522, 4.721, 11.832], [1.604, 3.578, 8.744], [9.043, 1.661, 9.631], [3.03, 2.852, 10.892], [8.278, 6.04, 12.489], [7.997, 9.666, 9.83], [9.056, 1.165, 12.182], [6.409, 4.998, 10.628], [4.803, 8.785, 10.818], [5.848, 6.997, 9.107], [1.526, 3.075, 7.211], [8.261, 9.441, 5.48], [9.402, 2.269, 11.062], [1.726, 1.472, 7.146], [10.408, 6.839, 11.481], [1.369, 6.499, 10.898], [8.939, 3.014, 6.126], [4.393, 4.19, 7.153], [9.164, 0.213, 7.603], [5.529, 4.785, 6.095], [4.595, 0.866, 10.712], [5.599, 0.946, 6.309], [9.341, 0.075, 5.985], [0.474, 10.068, 13.046], [7.541, 5.536, 7.664], [2.897, 3.779, 6.548], [2.552, 9.845, 10.193], [0.413, 10.182, 5.724], [8.28, 0.438, 8.924], [1.449, 4.936, 10.821], [4.138, 5.215, 8.386], [7.196, 8.347, 6.112], [0.486, 2.551, 11.031], [8.781, 8.91, 12.084], [10.445, 9.114, 10.089], [8.96, 8.562, 10.499], [1.416, 8.963, 9.471], [5.143, 2.813, 12.406], [1.435, 9.415, 7.964], [3.192, 10.084, 6.075], [8.231, 4.339, 5.423], [8.577, 10.308, 14.299], [5.116, 2.912, 7.849], [6.744, 0.899, 8.638], [8.432, 7.133, 9.848], [7.1, 5.345, 6.105], [7.702, 2.66, 7.15], [7.386, 6.855, 8.608], [4.804, 6.788, 13.196], [7.171, 6.848, 5.424], [1.646, 3.418, 10.343], [5.109, 5.672, 9.725], [3.959, 1.89, 11.8], [8.617, 3.678, 11.249], [4.182, 10.003, 9.942], [9.809, 6.361, 12.944], [9.371, 10.23, 12.907], [1.708, 10.411, 6.707], [7.702, 8.119, 7.642], [9.097, 1.572, 5.334], [5.896, 3.09, 13.805], [3.066, 4.744, 13.297], [4.488, 10.1, 8.304], [6.295, 1.896, 7.447], [1.738, 7.357, 9.6], [4.748, 0.114, 15.933], [5.653, 8.899, 6.13], [4.717, 10.113, 6.695], [10.487, 3.394, 6.637], [3.239, 1.244, 13.086], [3.631, 5.977, 12.454], [4.006, 5.75, 10.894], [4.62, 5.996, 23.665], [8.711, 5.711, 19.706], [5.305, 2.182, 16.556], [6.059, 9.499, 22.139], [1.597, 1.865, 16.489], [8.946, 5.63, 15.676], [10.26, 7.159, 17.743], [0.176, 0.704, 19.277], [6.197, 7.75, 19.14], [6.824, 6.172, 17.668], [0.605, 2.545, 20.038], [5.879, 5.953, 20.045], [2.179, 5.998, 23.614], [0.809, 2.498, 22.133], [9.871, 9.498, 23.665], [4.944, 0.749, 21.848], [2.36, 8.311, 17.607], [8.393, 7.098, 16.776], [0.874, 3.353, 15.265], [10.193, 7.748, 21.851], [6.814, 10.176, 15.111], [4.945, 7.747, 21.852], [6.21, 1.72, 14.627], [10.195, 4.249, 21.849], [3.512, 9.944, 17.52], [2.179, 2.498, 23.607], [3.093, 8.899, 13.697], [8.725, 4.246, 23.242], [6.062, 2.498, 22.144], [10.274, 4.327, 19.45], [9.871, 5.997, 23.665], [9.711, 7.575, 19.676], [3.54, 5.6, 18.214], [4.944, 4.247, 21.851], [2.22, 0.746, 21.652], [3.345, 2.761, 16.864], [0.81, 5.999, 22.139], [2.179, 9.502, 23.612], [3.472, 4.245, 23.24], [7.43, 2.5, 23.621], [7.472, 4.243, 21.658], [2.312, 0.212, 15.743], [1.756, 6.444, 17.659], [7.028, 4.484, 19.234], [7.472, 0.753, 21.658], [10.346, 1.345, 17.315], [7.471, 7.748, 21.657], [4.62, 9.497, 23.663], [3.473, 0.746, 23.237], [0.739, 6.128, 19.956], [6.059, 5.996, 22.141], [7.058, 1.031, 17.125], [3.474, 7.746, 23.241], [7.429, 9.501, 23.612], [6.107, 9.56, 20.041], [2.222, 4.249, 21.653], [4.814, 1.0, 18.357], [8.724, 7.747, 23.241], [9.873, 2.496, 23.662], [10.193, 0.747, 21.847], [10.449, 7.452, 13.975], [2.069, 0.772, 18.331], [4.62, 2.495, 23.666], [8.684, 3.522, 18.405], [1.176, 4.307, 18.08], [6.698, 0.813, 19.313], [7.43, 5.999, 23.614], [0.277, 9.332, 19.961], [8.095, 8.244, 18.651], [2.222, 7.747, 21.657], [0.809, 9.498, 22.137], [8.725, 0.747, 23.242], [4.949, 8.437, 17.84], [8.521, 2.739, 15.519], [4.709, 8.546, 12.605], [10.472, 4.934, 13.512], [3.377, 3.52, 19.141], [2.291, 7.003, 12.197], [5.573, 9.747, 13.632], [7.264, 8.37, 15.809], [7.053, 4.074, 13.26], [4.831, 5.786, 16.306], [8.654, 2.052, 17.183], [3.644, 0.036, 14.36], [9.559, 4.065, 15.022], [5.15, 3.823, 15.074], [8.689, 0.853, 19.131], [5.688, 3.782, 17.78], [1.332, 8.535, 13.413], [6.268, 2.659, 20.019], [1.685, 4.81, 14.462], [2.25, 5.974, 15.772]]}, "structure_after_r2SCAN": {"cell_angstrom": [10.5, 10.5, 29.0], "elements": "Si O O O O O O O O O Si O Si O O Si Si Si O O O O Si O O O O O Si O O Si O O O Si Si O O O O O O O O Si O Si O O Si Si Si O Si Si Si Si O O Si O O Si O O O Si O O Si O O O Hf Hf Hf O O Hf Hf O O O O Hf O O O Hf O O Hf O O O Hf O O Hf Hf Hf O Hf O O O O Hf O Hf O O O Hf Hf O O O O Hf O Hf O Hf O O O O Hf O O O O O O O Hf O O O O Hf Hf O O Ga O Nd O O O O Nd Ga Ga Ga O O O Ga O Ga O", "tags": "10111111100010110000100100100100111111000100100010111111100011001100011121121111111122221112121212122121122122222111212221212212122211211121122211111111111111111111", "positions_angstrom": [[7.523, 4.728, 11.727], [1.604, 3.578, 8.744], [9.064, 1.657, 9.608], [3.026, 2.9, 10.803], [8.183, 6.092, 12.383], [7.989, 9.66, 9.815], [8.993, 1.232, 12.163], [6.393, 4.969, 10.548], [4.735, 8.747, 10.78], [5.848, 6.997, 9.107], [1.526, 3.075, 7.211], [8.261, 9.441, 5.48], [9.399, 2.299, 11.027], [1.726, 1.472, 7.146], [10.348, 6.934, 11.464], [1.3, 6.525, 10.891], [8.939, 3.014, 6.126], [4.393, 4.19, 7.153], [9.164, 0.213, 7.603], [5.529, 4.785, 6.095], [4.589, 0.867, 10.695], [5.599, 0.946, 6.309], [9.341, 0.075, 5.985], [0.37, 10.128, 13.09], [7.541, 5.536, 7.664], [2.897, 3.779, 6.548], [2.528, 9.895, 10.189], [0.413, 10.182, 5.724], [8.28, 0.438, 8.924], [1.354, 4.964, 10.776], [4.138, 5.215, 8.386], [7.196, 8.347, 6.112], [0.488, 2.55, 11.042], [8.731, 8.954, 12.072], [10.433, 9.167, 10.097], [8.959, 8.57, 10.498], [1.401, 8.995, 9.48], [5.107, 2.913, 12.275], [1.435, 9.415, 7.964], [3.192, 10.084, 6.075], [8.231, 4.339, 5.423], [8.438, 10.377, 14.259], [5.116, 2.912, 7.849], [6.744, 0.899, 8.638], [8.44, 7.141, 9.83], [7.1, 5.345, 6.105], [7.702, 2.66, 7.15], [7.386, 6.855, 8.608], [4.663, 6.752, 13.266], [7.171, 6.848, 5.424], [1.613, 3.445, 10.335], [5.093, 5.677, 9.712], [3.938, 1.942, 11.72], [8.651, 3.737, 11.126], [4.161, 10.004, 9.932], [9.694, 6.417, 12.899], [9.274, 10.292, 12.893], [1.708, 10.411, 6.707], [7.702, 8.119, 7.642], [9.097, 1.572, 5.334], [5.866, 3.142, 13.676], [2.953, 4.667, 13.233], [4.488, 10.1, 8.304], [6.295, 1.896, 7.447], [1.713, 7.391, 9.613], [4.581, 0.16, 15.774], [5.653, 8.899, 6.13], [4.717, 10.113, 6.695], [10.487, 3.394, 6.637], [3.169, 1.343, 12.998], [3.54, 5.924, 12.446], [4.011, 5.757, 10.904], [4.351, 6.018, 23.369], [8.491, 5.749, 19.436], [5.1, 2.232, 16.342], [5.79, 9.521, 21.843], [1.402, 1.816, 16.236], [8.702, 5.629, 15.367], [10.043, 7.172, 17.464], [-0.026, 0.729, 19.016], [5.966, 7.756, 18.833], [6.614, 6.171, 17.394], [0.35, 2.575, 19.754], [5.656, 5.974, 19.762], [1.909, 6.02, 23.318], [0.539, 2.52, 21.837], [9.602, 9.52, 23.369], [4.675, 0.771, 21.551], [2.128, 8.387, 17.512], [8.194, 7.088, 16.497], [0.66, 3.344, 15.083], [9.924, 7.77, 21.555], [6.648, 10.201, 15.001], [4.676, 7.769, 21.556], [6.028, 1.73, 14.453], [9.925, 4.271, 21.553], [3.319, 9.98, 17.328], [1.909, 2.52, 23.311], [2.967, 8.915, 13.575], [8.455, 4.269, 22.946], [5.792, 2.52, 21.848], [10.059, 4.358, 19.168], [9.602, 6.02, 23.369], [9.466, 7.608, 19.388], [3.344, 5.674, 18.013], [4.675, 4.269, 21.555], [1.951, 0.768, 21.356], [3.137, 2.772, 16.556], [0.54, 6.021, 21.843], [1.909, 9.524, 23.316], [3.203, 4.268, 22.944], [7.16, 2.523, 23.325], [7.203, 4.266, 21.362], [2.156, 0.147, 15.559], [1.568, 6.507, 17.488], [6.808, 4.504, 18.988], [7.203, 0.775, 21.362], [10.146, 1.286, 17.037], [7.202, 7.77, 21.361], [4.35, 9.519, 23.367], [3.203, 0.768, 22.941], [0.516, 6.171, 19.662], [5.789, 6.019, 21.845], [6.833, 1.027, 16.914], [3.204, 7.768, 22.945], [7.16, 9.523, 23.316], [5.835, 9.557, 19.741], [1.953, 4.272, 21.357], [4.587, 1.061, 18.16], [8.454, 7.769, 22.945], [9.603, 2.518, 23.366], [9.924, 0.769, 21.551], [10.31, 7.489, 13.965], [1.872, 0.857, 18.101], [4.35, 2.517, 23.37], [8.467, 3.553, 18.146], [0.996, 4.343, 17.836], [6.478, 0.826, 19.092], [7.16, 6.021, 23.318], [0.031, 9.358, 19.68], [7.86, 8.269, 18.365], [1.952, 7.77, 21.361], [0.54, 9.52, 21.841], [8.456, 0.769, 22.946], [4.745, 8.399, 17.478], [8.304, 2.743, 15.354], [4.593, 8.483, 12.56], [10.362, 4.975, 13.371], [3.17, 3.575, 18.824], [2.222, 6.951, 12.198], [5.422, 9.766, 13.506], [7.055, 8.343, 15.546], [7.114, 4.018, 13.143], [4.631, 5.846, 16.097], [8.458, 2.018, 16.998], [3.548, 0.058, 14.189], [9.349, 4.04, 14.807], [5.136, 3.924, 14.913], [8.477, 0.912, 18.858], [5.386, 3.838, 17.591], [1.193, 8.576, 13.438], [6.053, 2.677, 19.75], [1.529, 4.803, 14.352], [2.097, 6.039, 15.594]]}, "notes_on_the_results": {"known_limit": "Where our DFT code holds a lanthanide's 4f shell in the core, it uses pslibrary's PAW files with an added f projector. That projector was set by agreement with VASP, so a repeat in VASP isn't wholly independent. "}, "run_times": ["melt and quench of 2 cells with the learned potential PET-MAD, 64 runs (164 atoms): 2,640 to 5,559 s each on 4 vCPUs (AMD EPYC, Intel Xeon).", "r²SCAN relaxation in our DFT code, 128 runs (164 atoms): 117 to 1,167 s each on 16 vCPUs (AMD EPYC, Intel Xeon).", "HSE06 single point in our DFT code, 4 runs (164 atoms): 481 to 775 s each on 16 vCPUs (AMD EPYC, Intel Xeon)."]}